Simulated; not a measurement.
{"fragment": "CHOH", "formula": "CH2O", "covered_by": "acac*, 3 in the cell, or 1.8 a nm²", "abbreviations": {"acac": "acetylacetonate, C5H7O2"}, "face": "Ru(10-15)", "about": "Part of a network of reactions for the thermal atomic layer deposition of Ru on itself. The slab was cut from the crystal at rev-vdW-DF2's lattice (a = 2.711, c = 4.276 Å), and is 7.2 Å thick, with its lowest 50% of atoms held. It has narrow (0001) terraces, between steps of both close-packed sorts. In rev-vdW-DF2's tests of this slab with Cl, CO and an adatom, a finer k-mesh than the energies' moved an energy of adsorption by up to 0.01 eV (0.6%), a wider cell (where the site was the same) by 0.01 eV (0.6%), and more held layers by 0.13 eV (7.0%), where the percentages are of those energies' mean size.", "method": "Plane-wave PAW DFT in our DFT code. rev-vdW-DF2 made the structures and vibrations, from starts that learned potentials proposed, and r²SCAN+rVV10, optB88-vdW and RPBE are single points on those structures. optB88-vdW is close kin to rev-vdW-DF2, so their agreement shows little. RPBE has no dispersion, so it binds large fragments too weakly, to the slab and to each other. A star marks what is adsorbed. Energies are electronic, with no zero-point energy unless they say so. PET-MAD ran with D3 dispersion. The slab is Ru100, with its lowest 50 atoms held, in a cell of 1.69 nm² by 25 Å, with a dipole correction. Its k-mesh is 2×2 shifted for structures and 2×2 shifted for energies, which are extrapolated from a Gaussian smearing of 0.2 eV. Each energy had a search for lower electronic states. rev-vdW-DF2's also tested for a magnet, and the other methods have spin only where it found one. In a bond or a structure the slab's atoms are marked (s) and the layer's (l), and z is from the slab's highest atom under the layer alone. Atoms count as bonded within 1.22 times the sum of their covalent radii plus 0.1 Å, and hollows of different stacking aren't told apart. Wavenumbers are with the slab held still, so by the reduced mass the stretch of a bond to one of its atoms is too low, by up to about half where that atom is much the lighter. The layer is held still too, so the stretch of a heavy atom's bond to one of its light atoms can be several times too low. The layer's copies are spectators, and whatever the equation names is added to them. Every structure has that same count, which stay whole on the slab but are arranged anew, and its energy is taken against the layer alone, as its own search arranged it, which needn't be the lowest way. What is added can squeeze the spectators into the rest of a small cell, which can cost more than on a wide face at this coverage. Only a metal atom that is added, bare or in a complex, may bond to spectators, and not if one of its ligands is their like. Any other bond to one counts as another species, and so as another step. Whether such a layer would form, or last at a process's temperature, isn't tested here.", "the_layer_alone_in_rev-vdW-DF2": {"copies_by_their_bonds": {"C to 1 Ru (×2); O to 1 Ru; O to 2 Ru": 1, "O to 2 Ru (×2)": 1, "C to 1 Ru (×2); O to 1 Ru (×2)": 1}}, "known_errors": ["Against 9 binding energies of H, O and small molecules on Ru, Rh and Ir, derived from measurements, the mean absolute error was 0.33 eV (29% of the mean size) in rev-vdW-DF2, 0.49 (43%) in r²SCAN+rVV10, 0.33 (29%) in optB88-vdW and 0.29 (25%) in RPBE. In rev-vdW-DF2, all of them were too strong. RPBE's error is mostly that of NH₃ and two alkanes, which it binds too weakly or not at all. In rev-vdW-DF2, 7 differences between them of over 0.2 eV (0.61 on average) were 25% off, and 100% had the right sign. So rev-vdW-DF2 missed our pass mark (0.2 eV and 25%, with differences under 50% off and 85% right in sign). Trends between faces are barely tested. No measured case had a halogen, a precursor or a large ligand, or was on Mo or a compound.", "That check is of clean faces. Among spectators only two values were checked, water's binding among O on Ru and CO's barrier to burning among O on Rh (with 0.44 of a layer, against the measured 0.5), and the mean absolute error was 0.18 eV (20% of the mean size) in rev-vdW-DF2, 0.33 (37%) in r²SCAN+rVV10, 0.18 (21%) in optB88-vdW and 0.27 (30%) in RPBE. These are too few for a pass.", "A lower arrangement may exist. A fragment that is no step's reactant has seldom had such a start.", "Of 161 random states and tops on covered faces, a search twice as long from another seed found one lower by over 0.1 eV for 29 (18%), by 1.12 eV at most, and only a higher one for 25. It found one for 1 of the 2 that had none.", "In 14 random cases with no spin in the narrower cells, VASP's r²SCAN+rVV10 gave the saddles' heights over their two ends within 0.008 eV of this program's on average (1.0% of their mean size), and 0.04 eV at worst."], "search": "The learned potential PET-MAD relaxed 66 starts, and then 32 changes to the lowest. Some were set aside, as it bonded to a spectator (8 starts); it broke up (1 start). Another learned potential relaxed the lowest again. DFT relaxed 4 of the proposed structures.", "reaction": "CH4(g) + H2O(g) → CHOH* + 2 H2(g)", "its_energy_eV": {"covered": {"rev-vdW-DF2": 0.8, "r²SCAN+rVV10": 0.82, "optB88-vdW": 0.84, "RPBE": 1.56, "range": "0.76 eV, 76% of their mean size (0.04 eV without RPBE)", "signs": "agree"}, "clean": {"rev-vdW-DF2": 0.85, "r²SCAN+rVV10": 0.91, "optB88-vdW": 0.85, "RPBE": 1.5}}, "rise_from_the_clean_face_eV": {"rev-vdW-DF2": -0.05, "r²SCAN+rVV10": -0.09, "optB88-vdW": -0.02, "RPBE": 0.06, "range": "0.15 eV, of values near zero (0.07 eV without RPBE)", "signs": "differ, but only by RPBE's"}, "in_rev-vdW-DF2": {"bonded": "C to 2 Ru", "bonded_on_the_clean_face": "C to 2 Ru", "bonds_to_the_slab_Å": {"C1–Ru(s)": [2.05, 2.05]}, "own_bonds_Å": {"C1–H2": 1.11, "C1–O3": 1.39, "O3–H4": 0.99}, "bader_charge_e": -0.32, "bader_charges_e": {"C1": 0.15, "H2": 0.05, "O3": -1.05, "H4": 0.54}, "work_function_eV": {"the_layer_alone": 4.04, "with_it": 3.98}, "wavenumbers_cm-1": "87 124 234 397 463 472 708 1006 1107 1309 2913 3349", "to_the_nearest_spectators_Å": ["O3–H(l) 2.83", "O3–H(l) 3.51", "H4–O(l) 3.67"], "structure_Å": "C1 0.00 0.00 1.39; H2 0.69 0.36 2.18; O3 -1.12 -0.55 2.01; H4 -1.73 -0.85 1.29; Ru(s) -0.44 1.39 -0.05; Ru(s) 0.93 -1.14 -0.04; H(l) -1.17 -3.35 1.64; H(l) -2.77 2.41 2.94; O(l) -5.03 -2.38 1.83"}, "notes": ["Some of the clean face's values are from a cell of another width."], "run_times": ["a search for a fragment's layers with the learned potential PET-MAD (240 atoms): 7,437 s on 16 vCPUs (AMD EPYC).", "anneals by molecular dynamics, and relaxations with a learned potential, and not DFT (142 atoms): 126 s on one shared H100.", "relaxations with a learned potential, and not DFT, 2 runs (142 to 146 atoms): 1 to 3 s each on one shared H100.", "rev-vdW-DF2 relaxation of a slab in our DFT code, 8 runs (142 to 146 atoms): 330 to 1,646 s each on 16 vCPUs (AMD EPYC, Intel Xeon).", "rev-vdW-DF2 single point on a slab in our DFT code, with a search for lower electronic states, 4 runs (142 to 146 atoms): 78 to 812 s each on 16 vCPUs (AMD EPYC).", "a search for a fragment's poses with the learned potential PET-MAD (104 atoms): 361 s on 16 vCPUs (Intel Xeon).", "a search for a fragment's poses among spectators with the learned potential PET-MAD (146 atoms): 1,112 s on 16 vCPUs (Intel Xeon).", "r²SCAN+rVV10 single point on a slab in our DFT code, with a search for lower electronic states, 2 runs (142 to 146 atoms): 317 to 1,121 s each on 16 vCPUs (AMD EPYC, Intel Xeon).", "optB88-vdW single point on a slab in our DFT code, with a search for lower electronic states, 2 runs (142 to 146 atoms): 127 to 242 s each on 16 vCPUs (Intel Xeon).", "RPBE single point on a slab in our DFT code, with a search for lower electronic states, 2 runs (142 to 146 atoms): 64 to 89 s each on 16 vCPUs (AMD EPYC, Intel Xeon).", "rev-vdW-DF2 force constants of an adsorbate by finite differences in our DFT code (146 atoms): 1,679 s on 16 vCPUs (Intel Xeon)."]}